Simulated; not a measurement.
{"series": "Au on Si's site in different crystals", "what_changes": "the host, in order of its band gap", "about": "These values are gathered from the members' own records, and the series may have further members that aren't given here. A pair of members is compared in the methods that have both. The methods disagree on it if two put it in opposite orders, each by more than any stated margin, and it's otherwise too close to tell if one is within that margin. Signs are counted likewise. A percentage is null where the mean size is within the margin. Agreement between methods doesn't show that they're right.", "quantities": [{"quantity": "the donor level, at which it stops being positive, in eV below the conduction-band bottom", "methods_and_checks": ["Each member is one guest atom in a supercell at one k-point, corrected for the cell's size, and usually by a larger cell in r²SCAN, which in narrow gaps has four. With VASP its structures were searched for in PBEsol and relaxed in r²SCAN, with rVV10 where that is named. The hybrids HSE06 and DD-RSH-CAM, in our DFT code, start mainly from those and from each other's, and r²SCAN's levels are set against HSE06's band edges, so the three aren't independent. Spin–orbit coupling is left out. Where an element has several sites, members may be on different ones. A value that isn't settled is left out, and the members' own records have further doubts. On 104 measured levels r²SCAN was 14% of the gap off on average, which passed our mark. It missed on 3d metals on a site and in Ge. On 105 measured levels HSE06 was 13% of the gap off on average, which passed our mark. It missed on 3d metals on a site, on interstitials and in Ge. On 98 measured levels DD-RSH-CAM was 16% of the gap off on average, which passed our mark. It missed on 3d metals on a site, on interstitials, in Ge, on single acceptors, on interstitial hydrogen and on 3d metals. The tests of the method as it's run here weren't blind: the calculation, and our rules for which values count, were refined after results on those cases had been seen, though nothing was fitted to them. In earlier blind tests against measurement, all three passed our mark on hydrogen and missed it on single donors, and r²SCAN passed it on 3d metals and missed it on single acceptors. A level in the gap is never negative, so the tally of signs says nothing here."], "members": [{"member": "GeSi3 (P-4m2)", "r²SCAN": 0.64, "HSE06": 0.71, "DD-RSH-CAM": 0.66}, {"member": "GeSi (F-43m)", "note": "None is counted, though there may be one, in r²SCAN.", "HSE06": 0.84, "DD-RSH-CAM": 0.73}, {"member": "Si (Fd-3m)", "r²SCAN": 0.73, "HSE06": 0.81, "DD-RSH-CAM": 0.72}, {"member": "SiC (F-43m)", "r²SCAN": 1.4, "HSE06": 1.65, "DD-RSH-CAM": 1.72}, {"member": "SiC (P6_3mc)", "r²SCAN": 2.38, "HSE06": 2.64, "DD-RSH-CAM": 2.7}, {"member": "Si3N4 (P6_3/m)", "note": "It was also given starting structures that our other runs suggested, which other members may have lacked.", "r²SCAN": 5.06, "HSE06": 5.39, "DD-RSH-CAM": 5.93}, {"member": "ZrSiO4 (I4_1/amd)", "r²SCAN": 5.09, "HSE06": 5.34, "DD-RSH-CAM": 6.34}, {"member": "Si3N4 (P31c)", "note": "It is (+3/0) in DD-RSH-CAM.", "r²SCAN": 5.19, "HSE06": 5.55, "DD-RSH-CAM": 6.05}, {"member": "Si2ON2 (Cmc2_1)", "r²SCAN": 5.91, "HSE06": 6.23, "DD-RSH-CAM": 6.72}, {"member": "HfSiO4 (I4_1/amd)", "note": "In DD-RSH-CAM a state came from a start with a further trapped hole, which r²SCAN wasn't given.", "r²SCAN": 5.77, "HSE06": 6.07, "DD-RSH-CAM": 7.09}], "agreement": {"margin": 0.05, "all methods": {"on_each_member's_sign": {"agree": 10, "disagree": 0}, "on_each_pair's_order": {"agree": 41, "disagree": 2, "too_close_to_tell": 2}}, "DD-RSH-CAM against HSE06": {"on_each_member's_sign": {"agree": 10, "disagree": 0}, "on_each_pair's_order": {"agree": 41, "disagree": 2, "too_close_to_tell": 2}, "mean_difference": 0.343, "mean_absolute_difference_as_percent_of_the_mean_size": 11.2, "mean_absolute_difference_in_changes_between_members_as_percent_of_their_mean_size": 18.1}, "r²SCAN against HSE06": {"on_each_member's_sign": {"agree": 9, "disagree": 0}, "on_each_pair's_order": {"agree": 35, "disagree": 0, "too_close_to_tell": 1}, "mean_difference": -0.247, "mean_absolute_difference_as_percent_of_the_mean_size": 6.5, "mean_absolute_difference_in_changes_between_members_as_percent_of_their_mean_size": 4.3}}}, {"quantity": "the acceptor level, at which it turns negative, in eV above the valence-band top", "methods_and_checks": ["Each member is one guest atom in a supercell at one k-point, corrected for the cell's size, and usually by a larger cell in r²SCAN, which in narrow gaps has four. With VASP its structures were searched for in PBEsol and relaxed in r²SCAN, with rVV10 where that is named. The hybrids HSE06 and DD-RSH-CAM, in our DFT code, start mainly from those and from each other's, and r²SCAN's levels are set against HSE06's band edges, so the three aren't independent. Spin–orbit coupling is left out. Where an element has several sites, members may be on different ones. A value that isn't settled is left out, and the members' own records have further doubts. On 104 measured levels r²SCAN was 14% of the gap off on average, which passed our mark. It missed on 3d metals on a site and in Ge. On 105 measured levels HSE06 was 13% of the gap off on average, which passed our mark. It missed on 3d metals on a site, on interstitials and in Ge. On 98 measured levels DD-RSH-CAM was 16% of the gap off on average, which passed our mark. It missed on 3d metals on a site, on interstitials, in Ge, on single acceptors, on interstitial hydrogen and on 3d metals. The tests of the method as it's run here weren't blind: the calculation, and our rules for which values count, were refined after results on those cases had been seen, though nothing was fitted to them. In earlier blind tests against measurement, all three passed our mark on hydrogen and missed it on single donors, and r²SCAN passed it on 3d metals and missed it on single acceptors. A level in the gap is never negative, so the tally of signs says nothing here."], "members": [{"member": "GeSi3 (P-4m2)", "r²SCAN": 0.65, "HSE06": 0.58, "DD-RSH-CAM": 0.58}, {"member": "GeSi (F-43m)", "r²SCAN": 0.67, "HSE06": 0.61, "DD-RSH-CAM": 0.61}, {"member": "Si (Fd-3m)", "r²SCAN": 0.82, "HSE06": 0.71, "DD-RSH-CAM": 0.73}, {"member": "SiC (F-43m)", "r²SCAN": 1.84, "HSE06": 1.64, "DD-RSH-CAM": 1.83}, {"member": "SiC (P6_3mc)", "r²SCAN": 1.75, "HSE06": 1.53, "DD-RSH-CAM": 1.71}, {"member": "Si2CN4 (Aea2)", "note": "It isn't settled in DD-RSH-CAM.", "r²SCAN": 1.74, "HSE06": 1.48}, {"member": "Si3N4 (P6_3/m)", "note": "It was also given starting structures that our other runs suggested, which other members may have lacked.", "r²SCAN": 1.55, "HSE06": 1.25, "DD-RSH-CAM": 1.72}, {"member": "ZrSiO4 (I4_1/amd)", "r²SCAN": 2.17, "HSE06": 1.93, "DD-RSH-CAM": 2.86}, {"member": "Si3N4 (P31c)", "r²SCAN": 2.02, "HSE06": 1.73, "DD-RSH-CAM": 2.28}, {"member": "Si2ON2 (Cmc2_1)", "r²SCAN": 2.04, "HSE06": 1.76, "DD-RSH-CAM": 2.57}, {"member": "HfSiO4 (I4_1/amd)", "note": "In DD-RSH-CAM a state came from a start with a further trapped hole, which r²SCAN wasn't given.", "r²SCAN": 2.3, "HSE06": 2.05, "DD-RSH-CAM": 3.02}], "agreement": {"margin": 0.05, "all methods": {"on_each_member's_sign": {"agree": 11, "disagree": 0}, "on_each_pair's_order": {"agree": 51, "disagree": 0, "too_close_to_tell": 4}}, "HSE06 against r²SCAN": {"on_each_member's_sign": {"agree": 11, "disagree": 0}, "on_each_pair's_order": {"agree": 52, "disagree": 0, "too_close_to_tell": 3}, "mean_difference": -0.207, "mean_absolute_difference_as_percent_of_the_mean_size": 13.0, "mean_absolute_difference_in_changes_between_members_as_percent_of_their_mean_size": 14.5}, "DD-RSH-CAM against r²SCAN": {"on_each_member's_sign": {"agree": 10, "disagree": 0}, "on_each_pair's_order": {"agree": 42, "disagree": 0, "too_close_to_tell": 3}, "mean_difference": 0.21, "mean_absolute_difference_as_percent_of_the_mean_size": 16.7, "mean_absolute_difference_in_changes_between_members_as_percent_of_their_mean_size": 50.5}}}, {"quantity": "formation energy from the elements at 0 K, with the Fermi level in mid-gap, in eV", "methods_and_checks": ["The guest comes from its element at 0 K, and any atom that it replaces returns to its own, so no compound limits their chemical potentials. The Fermi level is in the middle of HSE06's gap, and each method has its own lowest charge there. The elements have r²SCAN's structures and magnetic orders in each method, but for weak moments and moves worth under 0.05 eV, and any change that r²SCAN found in a larger supercell is added in each. Unless it's noted otherwise, the r²SCAN and rev-vdW-DF2 values are VASP's, shifted by our DFT code's difference from it on single points in r²SCAN. The HSE06 value comes from the same code and supercells as its levels, with no dispersion forces. The rev-vdW-DF2 value comes from single points in VASP on r²SCAN's structures and spins, at each charge within 0.5 eV of the lowest in r²SCAN. HSE06's and rev-vdW-DF2's formation energies haven't been checked against measurements."], "members": [{"member": "GeSi3 (P-4m2)", "r²SCAN": 1.73, "HSE06": 1.97, "rev-vdW-DF2": 1.56}, {"member": "GeSi (F-43m)", "r²SCAN": 1.61, "HSE06": 1.86, "rev-vdW-DF2": 1.46}, {"member": "Si (Fd-3m)", "r²SCAN": 1.69, "HSE06": 2.01, "rev-vdW-DF2": 1.61}, {"member": "SiC (F-43m)", "r²SCAN": 6.46, "HSE06": 6.79, "rev-vdW-DF2": 6.35}, {"member": "SiC (P6_3mc)", "note": "The charge in mid-gap is 0 in r²SCAN, −1 in HSE06, 0 in rev-vdW-DF2.", "r²SCAN": 6.55, "HSE06": 6.83, "rev-vdW-DF2": 6.45}, {"member": "Si2CN4 (Aea2)", "r²SCAN": 8.11, "rev-vdW-DF2": 7.6}, {"member": "Si3N4 (P6_3/m)", "note": "It was also given starting structures that our other runs suggested, which other members may have lacked.", "r²SCAN": 9.06, "HSE06": 8.96, "rev-vdW-DF2": 8.65}, {"member": "ZrSiO4 (I4_1/amd)", "r²SCAN": 11.79, "HSE06": 11.95, "rev-vdW-DF2": 11.24}, {"member": "Si3N4 (P31c)", "r²SCAN": 8.99, "HSE06": 8.92, "rev-vdW-DF2": 8.57}, {"member": "Si2ON2 (Cmc2_1)", "note": "The charge in mid-gap is −1 in r²SCAN, −2 in HSE06, −1 in rev-vdW-DF2.", "r²SCAN": 9.59, "HSE06": 9.73, "rev-vdW-DF2": 8.91}, {"member": "HfSiO4 (I4_1/amd)", "note": "In DD-RSH-CAM a state came from a start with a further trapped hole, which r²SCAN wasn't given.", "r²SCAN": 11.63, "HSE06": 11.85, "rev-vdW-DF2": 11.17}], "agreement": {"margin": 0.1, "all methods": {"on_each_member's_sign": {"agree": 11, "disagree": 0}, "on_each_pair's_order": {"agree": 49, "disagree": 0, "too_close_to_tell": 6}}, "rev-vdW-DF2 against r²SCAN": {"on_each_member's_sign": {"agree": 11, "disagree": 0}, "on_each_pair's_order": {"agree": 49, "disagree": 0, "too_close_to_tell": 6}, "mean_difference": -0.331, "mean_absolute_difference_as_percent_of_the_mean_size": 4.7, "mean_absolute_difference_in_changes_between_members_as_percent_of_their_mean_size": 5.6}, "HSE06 against r²SCAN": {"on_each_member's_sign": {"agree": 10, "disagree": 0}, "on_each_pair's_order": {"agree": 40, "disagree": 0, "too_close_to_tell": 5}, "mean_difference": 0.177, "mean_absolute_difference_as_percent_of_the_mean_size": 3.1, "mean_absolute_difference_in_changes_between_members_as_percent_of_their_mean_size": 3.6}}}]}